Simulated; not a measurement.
{"formula": "PaPtCuSi2", "space_group": "I-4m2", "property": "band gap", "method": {"name": "HSE06, without phonons or spin–orbit coupling", "program": "dft", "known_error": "In our tests HSE06 closed several narrow gaps, of up to 0.3 eV, and an optical one of 0.75 eV. A zero can also be false where the real crystal has a lower symmetry."}, "notes": ["The remaining notes are on the crystal's structure and ground state.", "Few compounds of Pa have been made, so a missing competing phase is likelier than usual.", "DFT can miss strong correlation in the 5f bands of protactinium, so the real states at the Fermi level may be quite different."], "structure": {"cell": {"a": 4.048, "c": 9.974}, "sites": [["Pa", "2a", 0, 0, 0], ["Pt", "2c", 0, 0.5, 0.25], ["Cu", "2d", 0, 0.5, 0.75], ["Si", "4e", 0, 0, 0.384]], "relaxed_in": "r²SCAN", "starting_structure": "a calculated one from the Alexandria database"}, "values": {"band_gap_eV": 0.0, "band_gap_with_spin_orbit_eV": null}, "ground_state": {"method": "r²SCAN", "program": "dft", "energy_above_hull_meV_per_atom": 0, "band_gap_eV": 0.0, "band_gap_with_spin_orbit_eV": 0.0, "magnetic_order": "none"}, "notes_on_the_results": {"notes": ["HSE06 with spin–orbit coupling wasn't run, since so plain a metal would have no gap with it either."]}, "run_times": {"this_property": ["HSE06 single point with band energies (5 atoms, 243 k-points, bands at 8 k-points): 1.9 min on 16 vCPUs (Intel Xeon)."]}}